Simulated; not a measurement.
{"formula": "La3PdO6", "space_group": "R-3", "property": "relaxed structure and formation energy", "method": {"name": "r²SCAN", "program": "dft", "known_error": "On oxides and halides in our tests, it missed measured formation enthalpies by 0.07 eV per atom and volumes by 1% on average. Its competing phases and elements may have used any of our builds. Put on one zero, their energies agreed within 0.13 meV per atom in nine of ten, but about one magnetic run in fifty ended in another state."}, "notes": ["A learned potential took the relaxation's first steps, and DFT finished it. No distortion of lower symmetry was looked for, except any that an order of spins or orbitals brings, so the crystal may be unstable against one.", "The hull is built from a list of measured and predicted phases of these elements, in the same method. Most of those were relaxed by a learned potential and then loosely by DFT, which in a few left the potential's cell as it was.", "In our tests the cohesive energies of 22 transition metals missed by 0.4 eV per atom on average, and a compound carries its elements' errors in proportion.", "A label such as Pd1 counts that element's sites, in the structure's order.", "The formation energy is relative to double hcp La, fcc Pd (ferromagnetic in r²SCAN, unlike the real metal; the moments lower that metal by about 10 meV per Pd atom) and O₂ molecules.", "Our list of phases has no other structure of this formula, so none was compared.", "Its gap is called direct or indirect in the zone of the magnetic cell, which is twice as large as the crystal's primitive cell and folds its bands.", "r²SCAN can choose the wrong magnetic order, or give one to a crystal that really has none."], "caution": "Some of these results are doubtful; see the notes after them.", "values": {"formation_energy_eV_per_atom": -2.852, "energy_above_hull_meV_per_atom": 93, "cohesive_energy_eV_per_atom": 6.15, "band_gap_eV": 1.48, "gap_is_direct": false, "least_direct_gap_eV": 1.49, "density_g_per_cm3": 6.63, "volume_Å3_per_atom": 15.52, "magnetic_order": "antiferromagnetic", "kind_of_order_is_decided_in_this_method": true, "net_moment_μB_per_formula_unit": 0.0, "dimensions_of_bonding": 3, "is_polar": false, "nearest_neighbours_Å": {"Pd–O": 2.08, "La–O": 2.4}, "neighbours": {"La": "7 O at 2.40 to 2.71 Å and 1 Pd at 3.06 Å", "Pd1": "6 O at 2.26 Å and 6 La at 3.06 Å [PdO₆ octahedron, angles 77 to 103°]", "Pd2": "6 O at 2.08 Å [PdO₆ octahedron, angles 83 to 97°]", "O1": "1 Pd at 2.26 Å and 4 La (2 at 2.40, 1 at 2.50 and 1 at 2.71 Å)", "O2": "1 Pd at 2.08 Å and 3 La (1 at 2.43, 1 at 2.50 and 1 at 2.54 Å)"}, "shortest_distances_of_other_pairs_Å": {"La–La": 3.67}, "lowest_mixture_of_other_formulas": [{"formula": "La4PdO7", "space_group": "P-1", "share_of_atoms": 0.4, "formation_energy_eV_per_atom": -3.205, "structure_is_by_analogy": true}, {"formula": "La2O2(O2)", "space_group": "C2/m", "share_of_atoms": 0.3, "formation_energy_eV_per_atom": -3.141, "structure_is_by_analogy": true}, {"formula": "La2Pd2O5", "space_group": "P4_2/m", "share_of_atoms": 0.3, "formation_energy_eV_per_atom": -2.401, "structure_is_from": "the Materials Project"}], "energy_above_that_mixture_meV_per_atom": 93}, "structure": {"cell": {"a": 10.323, "c": 10.087}, "sites": [["La", "18f", 0.0501, 0.2682, 0.168], ["Pd", "3a", 0, 0, 0], ["Pd", "3b", 0, 0, 0.5], ["O", "18f", 0.0341, 0.2124, 0.9039], ["O", "18f", 0.0437, 0.1917, 0.3971]], "relaxed_in": "r²SCAN", "before_relaxation": {"source": "a calculated one from the Alexandria database", "space_group": "R-3", "cell": {"a": 10.374, "c": 10.15}, "sites": [["La", "18f", 0.0496, 0.2673, 0.1685], ["Pd", "3a", 0, 0, 0], ["Pd", "3b", 0, 0, 0.5], ["O", "18f", 0.0337, 0.2131, 0.9032], ["O", "18f", 0.0438, 0.1948, 0.3976]]}}, "notes_on_the_results": {"notes": ["The lowest orders that were compared lie within 1 meV per magnetic atom of each other, so in this method the crystal would order only below about 10 K, if at all, unless other pairs of spins couple more strongly.", "Through its 7 O, La shares a face with 1 Pd, edges with 8 La and 1 Pd, and corners with 2 La and 2 Pd. Through its 6 O, Pd1 shares faces with 6 La, and corners with 6 La. Through its 6 O, Pd2 shares edges with 6 La, and corners with 6 La.", "The La₄PdO₇ in the mixture lies 6 meV per atom below a measured form, which is in space group C2/m (COD 1000484).", "Without a U, the gap in r²SCAN of a compound with moments on an open d shell can be several times too narrow."]}, "run_times": {"relaxation_and_ground_state": ["The learned potential PET-MAD, first guess at the structure, which DFT may not use (20 atoms): 14 s on 4 vCPUs (AMD EPYC).", "r²SCAN single point, 3 runs (20 atoms, 54 k-points): from 13 s (light settings) to 25 s (spin-polarised) on 4 vCPUs (AMD EPYC), summing to 59 s.", "r²SCAN single point, 6 runs (spin-polarised): from 9 s (20 atoms, 4×4×4 k-mesh, light settings) to 38 s (40 atoms, 32 k-points, light settings) on 16 vCPUs (AMD EPYC), summing to 2.5 min.", "r²SCAN relaxation (20 atoms, 54 k-points, spin-polarised, 7 steps): 22 s on 16 vCPUs (AMD EPYC).", "r²SCAN single point with band energies, 2 runs (40 atoms, 81 k-points, spin-polarised): 68 s (bands at 29 k-points) and 71 s (bands at 36 k-points) on 16 vCPUs (AMD EPYC).", "Together these used 87 vCPU-minutes."]}}